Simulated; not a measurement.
{"formula": "Y12Fe6Ga", "space_group": "Im-3", "property": "magnetic ground state among collinear orders", "method": {"name": "r²SCAN", "program": "dft", "known_error": "On metals of V to Ni other than oxides and halides in our tests, it told rightly whether a magnet has a net moment or is an antiferromagnet in 82 of 96, made strong magnets' net moments 14% too large on average, and gave moments to 13 of 22 that have no magnetic order. Its competing phases and elements may have used any of our builds. Put on one zero, their energies agreed within 0.13 meV per atom in nine of ten, but about one magnetic run in fifty ended in another state."}, "notes": ["The moments are spins alone, and a site's is that within a sphere whose radius is about 0.4 of its atom's shortest bond.", "Moments that are too large can reverse the polarisation's sign, as they do in iron.", "r²SCAN puts the magnetic metals Cr, Fe and Co too low in energy beside many of their compounds, so one that has been made can seem unstable, most of all where that element is among its competing phases.", "In our tests r²SCAN made most magnetic metals' net moments too large, a few by over half. A weak moment can be several times too large, and even a large one may not be real."], "caution": "Some of these results are doubtful; see the notes after them.", "values": {"magnetic_order": "ferromagnetic", "kind_of_order_is_decided_in_this_method": true, "net_moment_μB_per_formula_unit": 8.99, "magnetisation_T": 0.22, "site_moments_μB": {"Y": -0.14, "Fe": 2.26, "Ga": 0.03}, "spin_polarisation_at_fermi_level_percent": -12, "list_of_orders": [{"order": "parallel spins", "energy_meV_per_magnetic_atom": 0}, {"order": "spins opposed in none of the Fe–Fe pairs at 2.19 Å, 1/3 at 3.95 Å and all at 7.43 Å", "energy_meV_per_magnetic_atom": 42}, {"order": "spins opposed in none of the Fe–Fe pairs at 2.19 Å, 2/3 at 3.95 Å and none at 7.43 Å", "energy_meV_per_magnetic_atom": 75}, {"order": "spins opposed in none of the Fe–Fe pairs at 2.19 Å, all at 3.95 Å and all at 7.43 Å", "energy_meV_per_magnetic_atom": 128}, {"order": "spins opposed in all of the Fe–Fe pairs at 2.19 Å, half at 3.95 Å and all at 7.43 Å", "energy_meV_per_magnetic_atom": 245}]}, "structure": {"cell": {"a": 9.782}, "sites": [["Y", "24g", 0, 0.1925, 0.2941], ["Fe", "12e", 0.112, 0, 0.5], ["Ga", "2a", 0, 0, 0]], "relaxed_in": "r²SCAN", "starting_structure": "a calculated one from the Alexandria database"}, "ground_state": {"method": "r²SCAN", "program": "dft", "energy_above_hull_meV_per_atom": 101}, "notes_on_the_results": {"notes": ["By their coarse meshes of k-points, the list's energies can be several meV off.", "The polarisation is averaged over about 0.1 eV, and is negative since it favours the minority spin.", "This is the lowest state found from 12 collinear starts. The list's distances and energies, per Fe, are from rougher runs with fewer k-points, on the structure relaxed from parallel spins. With the two compared states relaxed and with the full k-points, the best other state lies 38 meV per Fe higher. The list leaves out further states, from +249 up."]}}